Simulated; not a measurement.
{"formula": "Y5CoAg2", "space_group": "Pbam", "property": "plasma frequency and Fermi velocity", "method": {"name": "r²SCAN", "program": "The DFT code and BoltzTraP2 26.3.1", "known_error": "In our tests on 28 metals, its plasma frequencies missed the measured ones by 13% in the median and were mostly too high, most of all in the magnets Fe and FeSn, at 1.7 and 2.6 times the measured."}, "notes": ["BoltzTraP2 interpolated the bands from 620 irreducible k-points. The sums over the Fermi surface are at 300 K, without spin–orbit coupling. The plasma frequency is Drude's, unscreened. All electrons are taken to have one mean free path λ, which isn't calculated. Correlations that make electrons heavier are left out.", "The remaining notes are on the crystal's structure and ground state.", "r²SCAN puts the magnetic metals Cr, Fe and Co too low in energy beside many of their compounds, so one that has been made can seem unstable, most of all where that element is among its competing phases."], "structure": {"cell": {"a": 8.814, "b": 11.731, "c": 4.022}, "sites": [["Y", "2a", 0, 0, 0], ["Y", "4g", 0.149, 0.3086, 0], ["Y", "4h", 0.1745, 0.5772, 0.5], ["Co", "2c", 0, 0.5, 0], ["Ag", "4h", 0.0638, 0.8242, 0.5]], "relaxed_in": "r²SCAN", "starting_structure": "a calculated one from the Alexandria database"}, "values": {"plasma_frequency_eV": 2.03, "rms_fermi_velocity_1e5_m_per_s": 2.24, "resistivity_times_mean_free_path_1e-16_ohm_m2": 29.2, "lowest_plasma_frequency_eV": 1.41, "highest_plasma_frequency_eV": 2.83, "resistivity_times_mean_free_path_along_best_axis_1e-16_ohm_m2": 16.1, "resistivity_times_mean_free_path_along_worst_axis_1e-16_ohm_m2": 52.6}, "ground_state": {"method": "r²SCAN", "program": "dft", "energy_above_hull_meV_per_atom": 40, "magnetic_order": "none"}, "notes_on_the_results": {"notes": ["The plasma frequency is 2.83 eV along c, 1.55 along a and 1.41 along b, with a root mean square of 2.03. On their own k-mesh, these sums have 0.82 states per eV and atom at the Fermi level.", "The resistivity times λ is 16.1 × 10⁻¹⁶ Ω m² along c, 45.7 along a and 52.6 along b, with a harmonic mean of 29.2."]}, "run_times": {"this_property": ["r²SCAN single point with band energies, 7 runs (16 atoms, 120 k-points): from 8 s (bands at 40 k-points) to 45 s (bands at 620 k-points) on 16 vCPUs, summing to 3.1 min.", "BoltzTraP2, band interpolation and Boltzmann transport, 4 runs (16 atoms, 10 bands): from 3 s (40 irreducible k-points) to 6 s (620 irreducible k-points) on 4 vCPUs (Intel Xeon), summing to 15 s.", "Together these used 51 vCPU-minutes."]}}